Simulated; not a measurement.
{"formula": "C15H10CsNO5", "space_group": "P2_1", "property": "Bader charges", "method": {"name": "r²SCAN+rVV10, with Bader's analysis of the density", "program": "our DFT code", "known_error": "In our tests on over 100 crystals, our DFT code's and VASP's mean charges of an element differed by 0.01 e in the median, and by about 0.3 e at most, in perchlorates, where our DFT code's match a calculation with all the electrons."}, "notes": ["Sites are numbered by element in the order of the structure's list, and are given only where an element's atoms differ by 0.05 e or more.", "A Bader charge is not an oxidation state: in a salt it's usually smaller, and in an alloy it also counts how the atoms share the space.", "Our own script averages the atoms' charges, and gives any maximum of the density on a bond between two like atoms of a non-metal or metalloid to those atoms.", "The remaining notes are on the crystal's structure and ground state.", "The gap in r²SCAN+rVV10 is typically 20 to 30% too narrow, by our tests."], "values": {"mean_charges_e": {"Cs": 0.91, "C": 0.35, "O": -1.25, "N": -1.25, "H": 0.13}, "charges_of_unlike_sites_e": {"C1": -0.03, "C2": -0.02, "C3": -0.07, "C4": 1.46, "C5": -0.02, "C6": 1.78, "C7": 0.57, "C8": 0.0, "C9": -0.01, "C10": 0.31, "C11": -0.02, "C12": -0.02, "C13": -0.01, "C14": 1.43, "C15": -0.03, "O1": -1.22, "O2": -1.31, "O3": -1.22, "O4": -1.29, "O5": -1.23, "H1": 0.08, "H2": 0.1, "H3": 0.1, "H4": 0.64, "H5": 0.09, "H6": 0.08, "H7": 0.01, "H8": 0.02, "H9": 0.1, "H10": 0.08}, "mean_basin_volumes_Å3": {"Cs": 36.4, "C": 9.0, "O": 17.3, "N": 10.9, "H": 6.1}}, "structure": {"cell": {"a": 9.258, "b": 6.525, "c": 11.191, "beta": 100.78}, "sites": [["Cs", "2a", 0.0858, -0.0013, 0.1208], ["C", "2a", 0.0773, 0.5075, 0.3169], ["C", "2a", 0.0812, 0.5043, 0.4429], ["C", "2a", 0.2063, 0.5053, 0.2721], ["C", "2a", 0.2156, 0.4917, 0.6554], ["C", "2a", 0.214, 0.5004, 0.5237], ["C", "2a", 0.2684, 0.3025, 0.8998], ["C", "2a", 0.3431, 0.6845, 0.928], ["C", "2a", 0.3439, 0.5039, 0.3521], ["C", "2a", 0.3469, 0.5023, 0.4795], ["C", "2a", 0.3604, 0.4815, 0.8651], ["C", "2a", 0.3873, 0.0023, 0.4829], ["C", "2a", 0.3895, 0.0048, 0.6086], ["C", "2a", 0.4828, 0.5018, 0.561], ["C", "2a", 0.4866, 0.5002, 0.6925], ["C", "2a", 0.4788, 0.506, 0.3105], ["O", "2a", 0.1027, 0.4786, 0.6965], ["O", "2a", 0.2085, 0.3273, 0.99], ["O", "2a", 0.2022, 0.7744, 0.8986], ["O", "2a", 0.2696, 0.141, 0.8382], ["O", "2a", 0.3974, 0, 0.2338], ["N", "2a", 0.3526, 0.4972, 0.7328], ["H", "2a", 0.0197, 0.0043, 0.5211], ["H", "2a", 0.0283, 0.0125, 0.7441], ["H", "2a", 0.2053, 0.5018, 0.1746], ["H", "2a", 0.2193, 0.9201, 0.8776], ["H", "2a", 0.2881, 0.0099, 0.6437], ["H", "2a", 0.2838, 0.0019, 0.4188], ["H", "2a", 0.3713, 0.6527, 0.026], ["H", "2a", 0.4261, 0.7908, 0.9058], ["H", "2a", 0.4743, 0.4364, 0.8997], ["H", "2a", 0.4782, 0.5114, 0.2136]], "relaxed_in": "r²SCAN+rVV10", "starting_structure": "a measured one from the Crystallography Open Database"}, "ground_state": {"method": "r²SCAN+rVV10", "program": "our DFT code", "energy_above_hull_meV_per_atom": 180, "magnetic_order": "none"}, "run_times": {"this_property": ["Our DFT code, r²SCAN+rVV10 single point with Bader charges (64 atoms, 60 k-points): 42 s on 16 vCPUs (AMD EPYC)."]}}